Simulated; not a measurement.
{"series": "RhH(PF3)2* → Rh(PF3)2* + H*, on the clean faces of conductors", "what_changes": "the face", "about": "These values are gathered from the members' own records, and the series may have further members that aren't given here. A pair of members is compared in the methods that have both. The methods disagree on it if two put it in opposite orders, each by more than any stated margin, and it's otherwise too close to tell if one is within that margin. Signs are counted likewise. A percentage is null where the mean size is within the margin. Agreement between methods doesn't show that they're right.", "quantities": [{"quantity": "the reaction's energy, in eV", "methods_and_checks": ["Plane-wave PAW DFT. rev-vdW-DF2 made the structures and vibrations, from starts that learned potentials proposed, and r²SCAN+rVV10, optB88-vdW and RPBE are single points on those structures. optB88-vdW is close kin to rev-vdW-DF2, so their agreement shows little, and RPBE has no dispersion, so it binds large fragments too weakly. A star marks what is adsorbed. Each fragment is alone in its cell on a clean face, where a film that grows is crowded and rough. Energies are electronic, with no zero-point energy unless they say so. Against 9 binding energies of H, O and small molecules on Ru, Rh and Ir, derived from measurements, the mean absolute error was 0.33 eV (29% of the mean size) in rev-vdW-DF2, 0.49 (43%) in r²SCAN+rVV10, 0.33 (29%) in optB88-vdW and 0.29 (25%) in RPBE. In rev-vdW-DF2, all of them were too strong. RPBE's error is mostly that of NH₃ and two alkanes, which it binds too weakly or not at all. In rev-vdW-DF2, 7 differences between them of over 0.2 eV (0.61 on average) were 25% off, and 100% had the right sign. So rev-vdW-DF2 missed our pass mark (0.2 eV and 25%, with differences under 50% off and 85% right in sign). Trends between faces are barely tested. No measured case had a halogen, a precursor or a large ligand, or was on Mo or a compound. In all 26 whole reactions that were checked against tabulated enthalpies (of metal halides, carbonyls and RuO₄), all four methods put the way from the gaseous precursor to the film too far uphill, by a mean 1.6 to 1.9 eV a molecule (47% to 57% of the mean size). Their spread doesn't show this error, and how it's shared among the steps is unknown."], "members": [{"member": "MnP-type RhSi(011)", "rev-vdW-DF2": -0.14, "r²SCAN+rVV10": -0.12, "optB88-vdW": -0.17, "RPBE": 0.12}, {"member": "Rh(111)", "note": "RhH(PF3)2* has a ligand that touches its Rh only by another atom than the usual P, which is 3.41 Å away.", "rev-vdW-DF2": 0.05, "r²SCAN+rVV10": 0.16, "optB88-vdW": 0.06, "RPBE": -0.09}, {"member": "RhAl(110)", "rev-vdW-DF2": -0.25, "r²SCAN+rVV10": -0.26, "optB88-vdW": -0.25, "RPBE": -0.22}], "agreement": {"margin": 0.05, "all methods but RPBE": {"on_each_member's_sign": {"agree": 2, "disagree": 0, "too_close_to_tell": 1}, "on_each_pair's_order": {"agree": 3, "disagree": 0}}, "all methods": {"on_each_member's_sign": {"agree": 1, "disagree": 2}, "on_each_pair's_order": {"agree": 2, "disagree": 1}}, "r²SCAN+rVV10 against rev-vdW-DF2": {"on_each_member's_sign": {"agree": 2, "disagree": 0, "too_close_to_tell": 1}, "on_each_pair's_order": {"agree": 3, "disagree": 0}, "mean_difference": 0.04, "mean_absolute_difference_as_percent_of_the_mean_size": 31.8, "mean_absolute_difference_in_changes_between_members_as_percent_of_their_mean_size": 40.0}, "optB88-vdW against rev-vdW-DF2": {"on_each_member's_sign": {"agree": 2, "disagree": 0, "too_close_to_tell": 1}, "on_each_pair's_order": {"agree": 3, "disagree": 0}, "mean_difference": -0.00667, "mean_absolute_difference_as_percent_of_the_mean_size": 9.1, "mean_absolute_difference_in_changes_between_members_as_percent_of_their_mean_size": 13.3}, "RPBE against rev-vdW-DF2": {"on_each_member's_sign": {"agree": 1, "disagree": 1, "too_close_to_tell": 1}, "on_each_pair's_order": {"agree": 2, "disagree": 1}, "mean_difference": 0.05, "mean_absolute_difference_as_percent_of_the_mean_size": 97.7, "mean_absolute_difference_in_changes_between_members_as_percent_of_their_mean_size": 133.3}}}, {"quantity": "the barrier, as the rise from the reactants to the highest of them, the top and the products, in eV", "methods_and_checks": ["Plane-wave PAW DFT. rev-vdW-DF2 made the structures and vibrations, from starts that learned potentials proposed, and r²SCAN+rVV10, optB88-vdW and RPBE are single points on those structures. optB88-vdW is close kin to rev-vdW-DF2, so their agreement shows little, and RPBE has no dispersion, so it binds large fragments too weakly. A star marks what is adsorbed. Each fragment is alone in its cell on a clean face, where a film that grows is crowded and rough. Energies are electronic, with no zero-point energy unless they say so. Against 15 barriers of small molecules on Ru, Rh, Ir and NiAl, derived from measurements (three are those of functionals that match molecular beams, one of them RPBE), the mean absolute error was 0.41 eV (46% of the mean size) in rev-vdW-DF2, 0.50 (55%) in r²SCAN+rVV10, 0.35 (39%) in optB88-vdW and 0.16 (18%) in RPBE. On average rev-vdW-DF2 put the 7 from the gas 0.56 eV (77%) too low, the 5 splittings on the surface 0.29 eV (31%) too low and the 3 recombinations 0.28 eV (22%) too high. In rev-vdW-DF2, 29 differences between them of over 0.2 eV (0.87 on average) were 58% off, and 86% had the right sign. So rev-vdW-DF2 missed our pass mark (0.2 eV and 25%, with differences under 50% off and 85% right in sign). RPBE met it. Trends between faces are barely tested. No measured case had a halogen, a precursor or a large ligand, or was on Mo or a silicide. In all 26 whole reactions that were checked against tabulated enthalpies (of metal halides, carbonyls and RuO₄), all four methods put the way from the gaseous precursor to the film too far uphill, by a mean 1.6 to 1.9 eV a molecule (47% to 57% of the mean size). Their spread doesn't show this error, and how it's shared among the steps is unknown."], "members": [{"member": "MnP-type RhSi(011)", "rev-vdW-DF2": 0.39, "r²SCAN+rVV10": 0.47, "optB88-vdW": 0.42, "RPBE": 0.38}, {"member": "Rh(111)", "note": "RhH(PF3)2* has a ligand that touches its Rh only by another atom than the usual P, which is 3.41 Å away.", "rev-vdW-DF2": 0.13, "r²SCAN+rVV10": 0.25, "optB88-vdW": 0.15, "RPBE": 0.0}, {"member": "RhAl(110)", "rev-vdW-DF2": 0.06, "r²SCAN+rVV10": 0.05, "optB88-vdW": 0.08, "RPBE": 0.07}], "agreement": {"margin": 0.05, "all methods but RPBE": {"on_each_member's_sign": {"agree": 2, "disagree": 0, "too_close_to_tell": 1}, "on_each_pair's_order": {"agree": 3, "disagree": 0}}, "all methods": {"on_each_member's_sign": {"agree": 1, "disagree": 0, "too_close_to_tell": 2}, "on_each_pair's_order": {"agree": 2, "disagree": 1}}, "r²SCAN+rVV10 against rev-vdW-DF2": {"on_each_member's_sign": {"agree": 2, "disagree": 0, "too_close_to_tell": 1}, "on_each_pair's_order": {"agree": 3, "disagree": 0}, "mean_difference": 0.0633, "mean_absolute_difference_as_percent_of_the_mean_size": 36.2, "mean_absolute_difference_in_changes_between_members_as_percent_of_their_mean_size": 39.4}, "optB88-vdW against rev-vdW-DF2": {"on_each_member's_sign": {"agree": 3, "disagree": 0}, "on_each_pair's_order": {"agree": 3, "disagree": 0}, "mean_difference": 0.0233, "mean_absolute_difference_as_percent_of_the_mean_size": 12.1, "mean_absolute_difference_in_changes_between_members_as_percent_of_their_mean_size": 3.0}, "RPBE against rev-vdW-DF2": {"on_each_member's_sign": {"agree": 2, "disagree": 0, "too_close_to_tell": 1}, "on_each_pair's_order": {"agree": 2, "disagree": 1}, "mean_difference": -0.0433, "mean_absolute_difference_as_percent_of_the_mean_size": 25.9, "mean_absolute_difference_in_changes_between_members_as_percent_of_their_mean_size": 42.4}}}]}